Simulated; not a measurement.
{"formula": "C12H12IN3O", "space_group": "P-1", "property": "spin–orbit splittings at the band edges", "method": {"name": "r²SCAN with spin–orbit coupling", "program": "dft", "known_error": "In our tests on 11 semiconductors with no atom heavier than tellurium, r²SCAN's split-off energies were typically 5% under the measured ones (in Carrier and Wei, arXiv:cond-mat/0403409), while its gaps are usually too narrow, and its spin splittings have had only one test against measurement (Sakano et al., arXiv:1205.3005)."}, "notes": ["The bands, and so the gap, were made self-consistent with spin–orbit coupling, with no atom moved.", "The crystal has an inversion, which with time reversal keeps every level twofold, so no band's spins are split.", "Coordinates of k are in the reciprocal axes of the conventional cell.", "The remaining notes are on the crystal's structure and ground state.", "In a crystal of molecules, the gap in r²SCAN+rVV10 was typically 35 to 45% narrower than by G₀W₀ in our tests."], "values": {"r²SCAN_gap_without_the_coupling_eV": 2.84, "r²SCAN_gap_with_the_coupling_eV": 2.84, "valence_top_at": "near k = (0.5, 0.5, 0.33)", "conduction_bottom_at": "near k = (0.08, −0.42, 0.08)", "valence_spin_splitting_meV": 0, "valence_spin_splitting_coefficient_α_eV_Å": 0, "conduction_spin_splitting_meV": 0, "conduction_spin_splitting_coefficient_α_eV_Å": 0}, "structure": {"cell": {"a": 4.066, "b": 10.539, "c": 14.598, "alpha": 72.59, "beta": 84.73, "gamma": 78.58}, "sites": [["C", "2i", 0.0026, 0.1389, 0.0832], ["C", "2i", 0.0426, 0.2413, 0.1251], ["C", "2i", 0.2235, 0.3247, 0.059], ["C", "2i", 0.2812, 0.8399, 0.3528], ["C", "2i", 0.2921, 0.8973, 0.4262], ["C", "2i", 0.3414, 0.303, 0.4872], ["C", "2i", 0.3527, 0.3601, 0.561], ["C", "2i", 0.4448, 0.6469, 0.2793], ["C", "2i", 0.4584, 0.3293, 0.8971], ["C", "2i", 0.4596, 0.2636, 0.819], ["C", "2i", 0.4592, 0.7102, 0.3582], ["C", "2i", 0.4827, 0.8264, 0.5062], ["H", "2i", 0.1279, 0.8958, 0.2914], ["H", "2i", 0.1493, 0.9974, 0.4211], ["H", "2i", 0.1927, 0.0244, 0.9175], ["H", "2i", 0.1914, 0.3585, 0.425], ["H", "2i", 0.1927, 0.6257, 0.2775], ["H", "2i", 0.2156, 0.4613, 0.5558], ["H", "2i", 0.2127, 0.2379, 0.8181], ["H", "2i", 0.3108, 0.4147, 0.0597], ["H", "2i", 0.3246, 0.9584, 0.8232], ["H", "2i", 0.3645, 0.833, 0.1613], ["H", "2i", 0.3868, 0.4511, 0.7059], ["H", "2i", 0.5027, 0.1269, 0.4378], ["O", "2i", 0.4076, 0.5748, 0.1098], ["N", "2i", 0.1461, 0.9701, 0.8744], ["N", "2i", 0.1495, 0.159, 0.9963], ["N", "2i", 0.2865, 0.2732, 0.9824], ["I", "2i", 0.144, 0.7455, 0.7414]], "relaxed_in": "r²SCAN+rVV10", "starting_structure": "a measured one from the Crystallography Open Database"}, "ground_state": {"method": "r²SCAN+rVV10", "program": "dft", "energy_above_hull_meV_per_atom": 248, "magnetic_order": "none"}, "notes_on_the_results": {"notes": ["Without the coupling, neither edge is a threefold level that lies clear of the other bands, so no split-off energy is given."]}, "run_times": {"this_property": ["r²SCAN single point, 2 runs (58 atoms): 12 s (20 k-points) and 32 s (72 k-points) on 16 vCPUs (Intel Xeon).", "r²SCAN single point with band energies, 3 runs (58 atoms, 20 k-points): from 14 s (bands at 73 k-points) to 20 s (bands at 38 k-points) on 16 vCPUs, summing to 50 s.", "r²SCAN+SOC single point with band energies (58 atoms, 20 k-points, with a search for the band edges over many further k-points): 47 s on 16 vCPUs (Intel Xeon).", "Together these used 38 vCPU-minutes."]}}